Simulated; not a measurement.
{"material": "amorphous Al₇₄Ti₂₆ oxide", "family": "amorphous high-κ oxides", "design": {"base": "Al", "second": "Ti", "second_percent": 26, "third": null, "third_percent": 0, "fourth": null, "fourth_percent": 0, "nitrogen": 0}, "nominal_atomic_percent": {"Al": 28.14, "O": 61.98, "Ti": 9.89}, "method": "One cell of this glass, which learned potentials quenched from the melt and DFT then relaxed. One cell's values scatter about the glass's. Springs kept the hot anions from pairing. So fast a quench leaves more disorder than a real glass has, and the composition may really crystallise or unmix. VASP then calculated the cells in r²SCAN+rVV10 at one k-point, without spin. A cell counts as relaxed if no force is over 0.15 eV/Å. A learned potential proposes how the ions follow a strain or a field, and directions in which it slides are pinned. That can leave one cell's modulus a fifth too high. The moduli are Voigt's averages, an upper bound. Neighbours are counted within 1.32 times the cation's usual distance to its three nearest anions, and their means are over the cations. The mean bond length averages each kind of bond's median. The formation energy is from the elements' crystals and molecules, whose runs had their own cutoff and k-meshes, with no correction. The electrons' responses are plain r²SCAN's. The spectrum is of independent electrons on a finer mesh, with the empty bands raised by HSE06's shift. Tauc's line is fitted where α is 30,000 to 200,000 per cm, and no gap is given where it ends well below the cells' lowest transitions. The index is at 633 nm, from ε∞ in a finite field, with that spectrum's dispersion.", "check_against_measurements": {"summary": "Against measurements on dense films and bulk glasses of oxides and oxynitrides, this method's mean error, and its root-mean-square error in a change, were: density 1% low and 5% (45 cases); Young's modulus 18% low and 21% (29 cases); index 1% high and 3% (34 cases); dielectric constant κ 3% low and 37% (76 cases); Tauc gap 13% low and 23% (31 cases, and 1 with no value). Over amorphous materials of all sorts, they were 1% high and 2% for 50 bond lengths, and 1% high and 13% for 53 coordination numbers. No formation energy or thermal conductivity was compared.", "properties": {"density": {"bar": "met", "least_change_taken_as_resolved": "12%"}, "Young's modulus": {"bar": "missed, with an error in a change of 21% (23% among films), against a bar of 11% and 64% for predicting no change", "least_change_taken_as_resolved": "26%"}, "refractive index": {"bar": "missed, with an error in a change of 4.1% among films, against a bar of 3.5% and 19% for predicting no change", "least_change_taken_as_resolved": "7%"}, "dielectric constant κ": {"bar": "missed, with an error in a change of 37% (45% among films), against a bar of 15% and 90% for predicting no change", "least_change_taken_as_resolved": "57%"}, "Tauc gap": {"bar": "missed, with an error in a change of 23%, against a bar of 9% and 39% for predicting no change", "least_change_taken_as_resolved": "26%"}, "mean bond length": {"bar": "missed, with an error in a change of 2.7% among films, against a bar of 2% and 22% for predicting no change", "least_change_taken_as_resolved": "4%"}, "mean coordination number": {"bar": "missed, with an error in a change of 13% (15% among films), against a bar of 10% and 69% for predicting no change", "least_change_taken_as_resolved": "17%"}}}, "atoms_in_the_cell": {"Al": 28, "O": 62, "Ti": 10}, "density_g_per_cm3": 3.335, "youngs_modulus_gpa": 152.39, "mean_coordination": 4.868, "mean_bond_length_angstrom": 1.848, "formation_energy_ev_per_atom": -3.249, "static_dielectric_constant": 10.801, "refractive_index": 1.852, "tauc_gap_ev": 4.499, "bulk_modulus_gpa": 124.456, "shear_modulus_gpa": 58.796, "electronic_dielectric_constant": 3.328, "hse06_gap_between_levels_at_gamma_ev": 4.596, "failures": [], "structure_from_the_learned_potential": {"cubic_cell_side_angstrom": 10.36, "positions_angstrom": {"Al": [[3.818, 6.635, 8.301], [1.588, 9.866, 1.274], [4.274, 4.274, 6.606], [1.086, 1.083, 5.859], [5.451, 9.384, 7.377], [9.318, 3.711, 9.997], [9.764, 8.913, 10.322], [6.266, 9.704, 4.52], [6.618, 5.525, 9.348], [0.52, 1.219, 8.889], [5.437, 7.899, 10.274], [1.251, 6.692, 0.611], [2.088, 6.225, 5.845], [4.687, 9.078, 2.358], [4.74, 7.135, 5.611], [10.005, 6.538, 4.842], [3.921, 5.666, 1.047], [7.346, 9.351, 1.471], [6.799, 2.191, 6.423], [5.762, 6.605, 3.008], [0.347, 4.27, 2.346], [1.74, 1.441, 2.928], [4.314, 1.148, 4.949], [3.086, 2.386, 0.286], [5.163, 3.305, 2.624], [2.567, 7.468, 3.158], [3.366, 1.358, 7.648], [2.566, 3.234, 4.705]], "O": [[2.374, 1.14, 4.6], [10.321, 10.196, 5.414], [4.159, 2.689, 3.915], [5.667, 9.514, 0.793], [8.202, 9.875, 10.203], [9.231, 7.687, 6.505], [4.753, 2.59, 1.054], [7.994, 4.814, 10.29], [0.581, 10.357, 10.166], [6.416, 8.562, 3.028], [4.737, 10.267, 3.702], [2.409, 6.257, 1.879], [8.13, 0.253, 2.489], [4.014, 1.687, 9.23], [2.486, 1.117, 1.371], [5.701, 8.579, 5.84], [7.019, 7.098, 10.181], [0.887, 2.877, 5.646], [6.098, 1.069, 5.322], [6.865, 2.925, 2.806], [2.897, 4.231, 0.376], [6.132, 6.197, 4.761], [2.173, 6.425, 9.48], [1.659, 0.925, 7.506], [0.839, 8.305, 0.906], [3.086, 4.85, 5.297], [4.141, 7.329, 3.936], [1.66, 3.208, 3.028], [3.613, 2.584, 6.376], [8.61, 5.319, 5.459], [4.779, 7.335, 1.516], [4.927, 5.019, 2.37], [9.724, 3.15, 1.301], [3.123, 4.756, 7.897], [6.562, 1.654, 8.133], [10.299, 5.637, 1.183], [5.962, 3.731, 6.157], [7.99, 9.786, 4.986], [0.515, 5.879, 6.515], [10.276, 4.985, 3.873], [7.687, 5.799, 7.861], [9.338, 2.396, 3.699], [8.438, 2.74, 6.247], [4.216, 0.139, 6.775], [5.821, 3.964, 9.044], [7.378, 1.908, 0.247], [10.357, 4.748, 8.9], [9.752, 7.481, 9.192], [0.571, 0.119, 2.703], [1.602, 2.602, 9.483], [8.747, 8.207, 1.372], [9.585, 0.116, 7.956], [9.525, 7.971, 3.841], [1.444, 7.095, 4.458], [5.151, 5.924, 7.022], [4.78, 6.101, 9.781], [4.775, 8.313, 8.645], [2.87, 9.003, 2.25], [7.399, 6.055, 2.426], [7.237, 9.686, 7.664], [3.195, 7.273, 6.687], [9.377, 2.216, 9.057]], "Ti": [[8.246, 2.113, 2.165], [9.543, 6.319, 7.871], [5.768, 2.409, 9.794], [8.057, 0.794, 8.941], [9.483, 9.689, 3.739], [9.572, 3.524, 5.077], [8.379, 6.395, 1.081], [6.939, 5.322, 6.125], [1.876, 4.489, 9.145], [8.799, 9.426, 6.61]]}}, "structure_relaxed_by_dft": {"cubic_cell_side_angstrom": 10.349, "positions_angstrom": {"Al": [[3.796, 6.628, 8.301], [1.587, 9.857, 1.266], [4.272, 4.264, 6.61], [1.084, 1.078, 5.85], [5.445, 9.372, 7.371], [9.301, 3.71, 9.991], [9.757, 8.9, 10.31], [6.261, 9.687, 4.518], [6.603, 5.52, 9.331], [0.517, 1.22, 8.874], [5.429, 7.894, 10.26], [1.254, 6.683, 0.621], [2.083, 6.216, 5.833], [4.683, 9.075, 2.348], [4.737, 7.117, 5.609], [9.988, 6.54, 4.837], [3.919, 5.663, 1.046], [7.342, 9.339, 1.475], [6.801, 2.182, 6.418], [5.753, 6.604, 3.005], [0.344, 4.258, 2.344], [1.747, 1.438, 2.923], [4.312, 1.141, 4.947], [3.084, 2.39, 0.286], [5.161, 3.305, 2.626], [2.566, 7.474, 3.162], [3.365, 1.354, 7.642], [2.57, 3.23, 4.7]], "O": [[2.374, 1.132, 4.595], [10.309, 10.184, 5.405], [4.161, 2.685, 3.915], [5.668, 9.507, 0.79], [8.205, 9.872, 10.2], [9.234, 7.668, 6.471], [4.752, 2.591, 1.058], [7.965, 4.797, 10.282], [0.586, 10.339, 10.142], [6.414, 8.549, 3.026], [4.734, 10.25, 3.7], [2.414, 6.258, 1.883], [8.119, 0.253, 2.492], [4.012, 1.682, 9.224], [2.485, 1.118, 1.365], [5.699, 8.562, 5.838], [7.011, 7.091, 10.16], [0.894, 2.872, 5.635], [6.1, 1.06, 5.32], [6.861, 2.938, 2.819], [2.893, 4.232, 0.375], [6.116, 6.175, 4.754], [2.168, 6.426, 9.469], [1.657, 0.932, 7.499], [0.831, 8.292, 0.914], [3.091, 4.847, 5.292], [4.14, 7.33, 3.934], [1.662, 3.206, 3.026], [3.61, 2.579, 6.372], [8.598, 5.317, 5.448], [4.78, 7.332, 1.513], [4.925, 5.016, 2.366], [9.707, 3.147, 1.301], [3.122, 4.756, 7.895], [6.553, 1.654, 8.126], [10.291, 5.62, 1.17], [5.955, 3.719, 6.161], [7.984, 9.767, 4.985], [0.516, 5.85, 6.502], [10.259, 4.984, 3.864], [7.682, 5.792, 7.85], [9.33, 2.394, 3.696], [8.441, 2.729, 6.246], [4.211, 0.137, 6.762], [5.801, 3.962, 9.022], [7.364, 1.91, 0.264], [10.332, 4.744, 8.892], [9.728, 7.487, 9.161], [0.568, 0.127, 2.694], [1.601, 2.608, 9.478], [8.734, 8.188, 1.362], [9.57, 0.142, 7.93], [9.513, 7.963, 3.824], [1.44, 7.094, 4.454], [5.152, 5.919, 7.024], [4.771, 6.096, 9.775], [4.755, 8.31, 8.641], [2.869, 8.997, 2.244], [7.391, 6.05, 2.418], [7.228, 9.666, 7.663], [3.19, 7.259, 6.677], [9.367, 2.214, 9.06]], "Ti": [[8.232, 2.111, 2.163], [9.528, 6.312, 7.846], [5.761, 2.41, 9.787], [8.046, 0.794, 8.939], [9.476, 9.683, 3.733], [9.567, 3.529, 5.071], [8.364, 6.383, 1.067], [6.93, 5.305, 6.117], [1.861, 4.485, 9.136], [8.791, 9.415, 6.604]]}}, "run_times": ["melt and quench on the learned potential PET-MAD-S 1.6 (with VASP's single points, to correct its pressure), 6 runs (97 to 100 atoms): 4,474 to 7,188 s each on 4 vCPUs (AMD EPYC).", "r²SCAN+rVV10 relaxation in VASP, 6 runs (97 to 100 atoms): 449 to 2,304 s each on 16 vCPUs (AMD EPYC, Intel Xeon).", "r²SCAN response to a field in VASP, 4 runs (100 atoms): 576 to 1,204 s each on 16 vCPUs (Intel Xeon).", "r²SCAN+rVV10 force constants in VASP, 4 runs (100 atoms): 437 to 618 s each on 16 vCPUs (AMD EPYC, Intel Xeon).", "r²SCAN+rVV10 elastic constants in VASP, 6 runs (97 to 100 atoms): 636 to 1,525 s each on 16 vCPUs (AMD EPYC, Intel Xeon).", "HSE06 levels in VASP, 4 runs (100 atoms): 108 to 190 s each on 16 vCPUs (AMD EPYC).", "r²SCAN optical spectrum in VASP, 4 runs (100 atoms): 337 to 563 s each on 16 vCPUs (AMD EPYC)."]}